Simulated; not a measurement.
{"formula": "La5Rh2Sn", "space_group": "I4/mcm", "property": "relaxed structure and formation energy", "method": {"name": "r²SCAN", "program": "dft", "known_error": "On alloys and other crystals with few anions or none in our tests, it missed measured formation enthalpies by 0.05 eV per atom and volumes by 1.5% on average. Its competing phases and elements may have used any of our builds. Put on one zero, their energies agreed within 0.13 meV per atom in nine of ten, but about one magnetic run in fifty ended in another state."}, "notes": ["The values with spin–orbit coupling rest on a further run, with no atom moved and the spins started along c. All the others leave it out.", "The hull is built from a list of measured and predicted phases of these elements, in the same method. Most of those were relaxed by a learned potential and then loosely by DFT, which in a few left the potential's cell as it was.", "In our tests the cohesive energies of 22 transition metals missed by 0.4 eV per atom on average, and a compound carries its elements' errors in proportion.", "The states at the Fermi level are averaged over about 0.1 eV.", "A label such as La1 counts that element's sites, in the structure's order.", "The formation energy is relative to double hcp La, fcc Rh and grey Sn.", "Our list of phases has no other structure of this formula, so none was compared.", "r²SCAN puts grey tin, the reference for Sn, about 0.1 eV per atom too far below white tin, the metal (against the real difference in Mehl et al., arXiv:2010.07168). So a metal's formation energy can be about 0.1 eV too high for each Sn atom, as our fit to measured intermetallics also finds, with a wide scatter. That changes its energy above the hull only where elemental Sn is a competing phase."], "caution": "Some of these results are doubtful; see the notes after them.", "values": {"formation_energy_eV_per_atom": -0.719, "energy_above_hull_meV_per_atom": 22, "cohesive_energy_eV_per_atom": 4.94, "band_gap_eV": 0.0, "states_at_fermi_level_per_eV_per_atom": 0.82, "unenhanced_sommerfeld_coefficient_mJ_per_K2_per_mol_of_atoms": 1.93, "density_g_per_cm3": 7.26, "volume_Å3_per_atom": 29.14, "magnetic_order": "ferromagnetic", "kind_of_order_is_decided_in_this_method": true, "net_moment_μB_per_formula_unit": 0.91, "formation_energy_with_spin_orbit_eV_per_atom": -0.72, "band_gap_with_spin_orbit_eV": 0.0, "states_at_fermi_level_with_spin_orbit_per_eV_per_atom": 0.83, "dimensions_of_bonding": 3, "is_polar": false, "nearest_neighbours_Å": {"La–Rh": 2.96, "La–Sn": 3.46}, "neighbours": {"La1": "4 Rh at 3.13 Å, 2 Sn at 3.52 Å and 8 La at 3.60 Å", "La2": "3 Rh (1 at 2.96 and 2 at 3.11 Å), 2 Sn at 3.46 Å and 5 La at 3.60 to 3.85 Å", "Rh": "8 La (2 at 2.96, 4 at 3.11 and 2 at 3.13 Å) and 1 Rh at 3.26 Å", "Sn": "10 La (8 at 3.46 and 2 at 3.52 Å)"}, "lowest_mixture_of_other_formulas": [{"formula": "La5Rh3", "space_group": "P-1", "share_of_atoms": 0.5, "formation_energy_eV_per_atom": -0.67, "structure_is_from": "Alexandria"}, {"formula": "La5RhSn2", "space_group": "Pbam", "share_of_atoms": 0.5, "formation_energy_eV_per_atom": -0.812, "structure_is_from": "Alexandria"}], "energy_above_that_mixture_meV_per_atom": 22}, "structure": {"cell": {"a": 8.135, "c": 14.093}, "sites": [["La", "4c", 0, 0, 0], ["La", "16l", 0.1603, 0.6603, 0.1345], ["Rh", "8h", 0.3584, 0.8584, 0], ["Sn", "4a", 0, 0, 0.25]], "relaxed_in": "r²SCAN", "before_relaxation": {"source": "a calculated one from the Alexandria database", "space_group": "I4/mcm", "cell": {"a": 8.134, "c": 14.044}, "sites": [["La", "4c", 0, 0, 0], ["La", "16l", 0.1606, 0.6606, 0.1358], ["Rh", "8h", 0.3595, 0.8595, 0], ["Sn", "4a", 0, 0, 0.25]]}}, "notes_on_the_results": {"notes": ["DFT reaches this structure both by itself and after a learned potential has taken the relaxation's first steps. No distortion of lower symmetry was looked for, except any that an order of spins or orbitals brings, so the crystal may be unstable against one.", "DFT often gives a metal weak moments that the real one lacks, so this one's may not be real."]}, "run_times": {"relaxation_and_ground_state": ["The learned potential PET-MAD, first guess at the structure, which DFT may not use (16 atoms): 14 s on 4 vCPUs (AMD EPYC).", "r²SCAN single point, 4 runs (16 atoms): from 22 s (5×5×5 k-mesh, light settings) to 38 s (200 k-points) on 4 vCPUs (AMD EPYC), summing to 2.0 min.", "r²SCAN single point, 8 runs (16 atoms, spin-polarised): from 22 s to 2.9 min (both of those: 5×5×5 k-mesh, light settings) on 16 vCPUs (AMD EPYC), summing to 8.5 min.", "r²SCAN relaxation, 3 runs (16 atoms, spin-polarised): from 20 s (32 k-points, 3 steps) to 73 s (5×5×5 k-mesh, 6 steps) on 16 vCPUs (AMD EPYC), summing to 2.0 min.", "r²SCAN single point with band energies (16 atoms, 200 k-points, bands at 61 k-points, spin-polarised): 85 s on 16 vCPUs (AMD EPYC).", "r²SCAN single point with density of states (16 atoms, 75 k-points, 600-point k-mesh for the density of states, spin-polarised): 42 s on 16 vCPUs (AMD EPYC).", "r²SCAN+SOC single point with density of states (16 atoms, 75 k-points, 600-point k-mesh for the density of states): 2.9 min on 16 vCPUs (AMD EPYC).", "Together these used 4.3 vCPU-hours."]}}